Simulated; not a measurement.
{"formula": "HfOS", "space_group": "P2_13", "property": "point defect", "of": {"defect": "F on S's site"}, "method": {"name": "DD-RSH-CAM supercell at one k-point, with the atoms held where r²SCAN left them after a search in PBEsol, and corrected for its size", "program": "VASP 6.6.1, with our DFT code for the band gap and the permittivities, and pydefect 0.10.1 for the correction", "known_error": "Seventeen donors' levels were 0.19 eV from measured ones on average, but the six deeper than 0.1 eV were 0.4 off and the worst 1.7."}, "notes": ["Charges from +1 to −1 were calculated, in a supercell of 48 atoms whose images lie 9.8 Å apart. There, at one mean-value k-point, away from Γ, VASP relaxed eight defect structures with PBEsol, and then, with r²SCAN, the best at each charge that the defect held. A relaxation stops, often at its first step in the second functional, once it is predicted to gain under 4 meV more in the first or 8 meV in the second, and that gain is counted. One that runs out of steps may have up to 50 meV left. The size correction (after Kumagai and Oba) uses a static permittivity of 15.4.", "Only the nearest neighbours are listed, so longer bonds may be left out.", "A shallow level's depth isn't the hybrid's own, since the model takes its mass and permittivity from the study in r²SCAN.", "The remaining notes are on the crystal's structure and ground state.", "The gap in r²SCAN is typically 20 to 30% too narrow, by our tests.", "With spin–orbit coupling a gap in r²SCAN is usually too narrow, so it needn't be nearer the real one than the gap without."], "caution": "Some of these results are doubtful; see the notes after them.", "structure": {"cell": {"a": 5.681}, "sites": [["Hf", "4a", 0.32, 0.32, 0.32], ["O", "4a", 0.9048, 0.9048, 0.9048], ["S", "4a", 0.5812, 0.5812, 0.5812]], "relaxed_in": "r²SCAN", "starting_structure": "a calculated one from the Materials Project"}, "values": {"host_band_gap_eV": 4.36, "stable_charges": [1, 0], "transition_levels": [{"charges": "+1/0", "above_valence_band_eV": 4.31, "below_conduction_band_eV": 0.06, "kind": "shallow donor"}]}, "ground_state": {"method": "r²SCAN", "program": "our DFT code", "energy_above_hull_meV_per_atom": 0, "magnetic_order": "none"}, "notes_on_the_results": {"notes": ["VASP then ran DD-RSH-CAM on two of the defect's structures and on the perfect cell, with the atoms held. Those are the states that were stable in r²SCAN or might become so, and the hybrid hasn't tested any other charge. The valence-band top is the perfect cell's highest level, moved by r²SCAN's step from its k-point to the true top, and the gap of 4.4 eV is DD-RSH-CAM's by our DFT code. These values leave out spin–orbit coupling, which narrows the ground state's gap by 0.11 eV. DD-RSH-CAM's share of exact exchange falls from 100% at short range to 15% at long range, which is the inverse of the crystal's electronic permittivity, and is half way between at 0.3 Å. Where a band edge is made of d levels whose shell isn't full, DD-RSH-CAM's gap can be far too wide: by 1 to 3 eV in the monoxides from MnO to NiO (Liu et al., 2020, J. Phys.: Condens. Matter 32, 015502). In our tests it is 0.7 eV too wide in TiO₂, whose shell is empty, and in LiCoO₂, whose cobalt has no moment, it is 6.5 eV where HSE06 gives 4.2.", "As the Fermi level rises through the gap, the defect's charge goes from +1 to 0. (+1/0) is shallow: no deeper state of its electron was found, and a hydrogen-like model with a calculated band mass of 0.96 free-electron masses binds it by roughly 0.055 eV. No negative state was found to be stable in the gap.", "Counting from the valence-band top, the study from r²SCAN's energies, in HSE06's gap of 4.0 eV, has (+1/0) shallow, about 0.055 eV from the conduction-band bottom by a hydrogen-like model.", "At a charge of +1, it has 4 Hf at 2.13 to 2.83 Å and 6 O at 2.59 to 3.19 Å, where S had 4 Hf at 2.57 to 2.71 Å and 6 O at 2.94 to 3.09 Å, and lies 0.4 Å off the site.", "In DD-RSH-CAM some of the charge is in a band at a charge of 0, so that state is left out.", "At a charge of −1 the extra electrons spread widely from each of the search's usual starting structures that settled in PBEsol, whose conduction band lies too low. So four distorted starting structures were relaxed again at a k-point where that band lies 0.42 eV higher. None gave a settled structure with those electrons localised in the gap. A DX centre isn't ruled out.", "These further numbers aren't settled. A state at a charge of 0 isn't counted, since some of the charge is in a band. If it is counted, then by DD-RSH-CAM's own states, at +1 and 0, (+1/0) lies 0.44 eV below the conduction-band bottom. The energy of so spread an electron depends on the cell. At its one k-point, the perfect crystal's lowest empty level lies 0.08 eV above the conduction-band bottom, and the electron gains up to 0.31 eV by exchange with itself.", "The remaining notes are on the crystal's structure and ground state.", "Learned potentials relaxed some other structures of this formula and put them higher, and DFT didn't calculate them, so one may still be lower."]}, "run_times": {"this_property": ["Our DFT code, r²SCAN DFPT permittivity and Born charges with their ground state (12 atoms, 54 k-points, further k-points of its own for the field's response): 22 s on 4 vCPUs (AMD EPYC).", "Our DFT code, RPA@r²SCAN dielectric matrix at one q-point with its ground state (12 atoms, 4 k-points, 765 empty bands, 150 eV screening cutoff): 10 s on 16 vCPUs (AMD EPYC).", "Our DFT code, DD-RSH-CAM single point (12 atoms, 32 k-points): 20 s on 16 vCPUs (AMD EPYC).", "Our DFT code, DD-RSH-CAM's screened stand-in single point with band energies (12 atoms, 32 k-points, bands at 2 k-points): 40 s on 16 vCPUs (AMD EPYC).", "Our DFT code, r²SCAN single point (12 atoms, 54 k-points): 14 s on 4 vCPUs (Intel Xeon).", "Our DFT code, HSE06 single point with band energies (12 atoms, 32 k-points, bands at 2 k-points): 25 s on 16 vCPUs (AMD EPYC).", "Our DFT code, r²SCAN single point with band energies (12 atoms, 5×5×5 k-mesh, bands at 4 k-points): 9 s on 4 vCPUs (AMD EPYC).", "Our DFT code, r²SCAN DFPT Γ-point phonons, permittivity and Born charges with their ground state (12 atoms, 54 k-points, further k-points of its own for the field's response): 19 s on 16 vCPUs (AMD EPYC).", "pydefect, finite-size charge corrections, 10 runs: 2 to 4 s each on 4 vCPUs, summing to 28 s.", "Its runs, timed or not, include those on the perfect crystal, and the semilocal search for the defect's structures."]}}